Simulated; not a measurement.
{"formula": "Pb2SnAs2S6", "space_group": "P-3", "property": "refractive index and optical absorption", "method": {"name": "r²SCAN with spin–orbit coupling, by independent particles, with the shift that would give HSE06's gap without the coupling, and without excitons, local fields or phonons", "program": "dft", "known_error": "In our tests it missed 15 measured gaps of compounds of Tl, Pb or Bi by 0.4 eV on average, mostly too low, and eight refractive indices were 4% too high."}, "notes": ["Each transition is smeared by 0.1 eV, which limits how well an onset is placed.", "Local fields, which are strong in a molecule or a molecular ion, would lower the index most along its bonds, and can halve the birefringence.", "The remaining notes are on the crystal's structure and ground state.", "Without spin–orbit coupling, the gap in r²SCAN+rVV10 of a compound of Pb, Bi or Po can be far wider than the real one, as it is in PbTe and Bi₂Te₃.", "With spin–orbit coupling a gap in r²SCAN+rVV10 is usually too narrow, so it needn't be nearer the real one than the gap without."], "values": {"refractive_index_at_long_wavelengths": 3.23, "electronic_permittivity": 10.4, "refractive_index_at_589_nm": 3.24, "refractive_index_at_589_nm_by_polarisation": {"across c": 3.18, "along c": 3.36}, "birefringence_at_long_wavelengths": 0.067, "birefringence_at_589_nm": 0.181, "abbe_number": null, "onset_of_direct_absorption_at_1_per_μm_eV": 1.48, "onset_above_band_gap_eV": 0.47, "onset_of_direct_absorption_at_10_per_μm_eV": 1.64, "direct_absorption_at_589_nm_per_μm": 20, "efficiency_of_an_ideal_solar_cell_0.5_μm_thick_by_direct_absorption_percent": 19.1}, "structure": {"cell": {"a": 6.931, "c": 6.757}, "sites": [["Pb", "2d", "1/3", "2/3", 0.3862], ["Sn", "1a", 0, 0, 0], ["As", "2d", "1/3", "2/3", 0.8959], ["S", "6g", 0.0957, 0.3548, 0.729]], "relaxed_in": "r²SCAN+rVV10", "starting_structure": "a calculated one from the Alexandria database"}, "ground_state": {"method": "r²SCAN+rVV10", "program": "dft", "energy_above_hull_meV_per_atom": 78, "magnetic_order": "none"}, "notes_on_the_results": {"notes": ["Every transition is moved up by 0.31 eV, which without the coupling would make the least direct gap 1.74 eV, as in HSE06. The coupling narrows r²SCAN's least direct gap by 0.28 eV, to 1.15 eV, which the shift makes 1.46 eV. It narrows r²SCAN's band gap by 0.28 eV, and the same change turns the 1.28 eV in HSE06 into 1.00 eV.", "The polarisations' onsets lie close together: their spread, from where one reaches 1 per μm to where all do, is 0.04 eV.", "Up to 8 eV, the mean ε₂, smoothed by 0.1 eV, has peaks of 8.2 at 1.8 eV and 12 at 4.3 eV.", "Light of 589 nm lies above the direct gap, so the index there is the real part of a complex one, which we haven't tested and which can change fast with the wavelength. The mean index doesn't rise from 656 nm to 486, where it is 3.49 and 3.35, so it has no Abbe number.", "Sunlight (AM1.5G) offers 48.2 mA/cm² above the band gap of 1.00 eV, of which a film 500 nm thick on a mirror, with no reflection at its front, absorbs 29.7 by direct transitions. With only the radiative loss of a perfect absorber with that gap, a film's efficiency would be 19.1%. With so indirect a gap a real film also absorbs with a phonon's help, as silicon does, and could be far more efficient.", "Without the coupling, by the same functional and shift, absorption would reach 1 per μm at 1.74 eV, which is 0.46 eV above its band gap of 1.28 eV; at 589 nm the absorption would be 21 per μm and the index 3.64; a film's efficiency would be 18.8%."]}, "run_times": {"this_property": ["r²SCAN single point, 2 runs (11 atoms): 9 s (4×4×4 k-mesh) and 15 s (150 k-points) on 4 vCPUs (Intel Xeon).", "r²SCAN single point with band energies, 3 runs (11 atoms, 4×4×4 k-mesh): from 15 s (bands at 30 k-points) to 20 s (bands at 48 k-points) on 4 vCPUs (Intel Xeon), summing to 55 s.", "HSE06 single point with band energies (11 atoms, 4×4×4 k-mesh, bands at 5 k-points): 40 s on 16 vCPUs (Intel Xeon).", "r²SCAN+SOC single point with band energies (11 atoms, 4×4×4 k-mesh, with a search for the band edges over many further k-points): 6 s on 16 vCPUs (AMD EPYC).", "r²SCAN+SOC single point with independent-particle optics (11 atoms, 324 k-points, 2,592-point k-mesh for the optics, 212 bands): 13 min on 16 vCPUs (Intel Xeon).", "r²SCAN single point with independent-particle optics (11 atoms, 324 k-points, 2,592-point k-mesh for the optics, 106 bands): 1.9 min on 16 vCPUs (Intel Xeon).", "r²SCAN single point with independent-particle optics (11 atoms, 4×4×4 k-mesh, 106 bands, k·p interpolation between the k-points): 56 s on 4 vCPUs (Intel Xeon).", "Together these used 4.2 vCPU-hours."]}}